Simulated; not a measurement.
{"formula": "Cr2N", "space_group": "P-31m", "property": "a calculation that gave no result", "of": {"calculation": "a metal's optical spectrum", "settings": {"wavelength": 633, "thickness": 10, "windows": true}}, "method": {"name": "a metal's optical spectrum, for the crystal as relaxed in r²SCAN", "program": "dft"}, "notes": ["The remaining notes are on the crystal's structure and ground state.", "A real form can lie above another if it is made at high pressure or temperature. DFT can also misrank two forms, as r²SCAN puts rutile above anatase, and hcp Co above bcc.", "r²SCAN can give a metal moments that are too large, or that the real one lacks, and can choose the wrong order.", "r²SCAN puts the magnetic metals Cr, Fe and Co too low in energy beside many of their compounds, so this crystal's energy above the hull may be too high."], "caution": "The crystal's structure or ground state is in some doubt; see the notes after the results.", "structure": {"cell": {"a": 4.852, "c": 4.534}, "sites": [["Cr", "6k", 0.3352, 0, 0.2455], ["N", "1a", 0, 0, 0], ["N", "2d", "1/3", "2/3", 0.5]], "relaxed_in": "r²SCAN", "starting_structure": "a measured one from the Crystallography Open Database"}, "ground_state": {"method": "r²SCAN", "program": "dft", "energy_above_hull_meV_per_atom": 138, "magnetic_order": "antiferromagnetic"}, "notes_on_the_results": {"notes": ["It was stopped before it finished.", "The remaining notes are on the crystal's structure and ground state.", "Another structure of this formula, one built by analogy with a form of Mn₂N, in space group Pbcn, lies 11 meV per atom below the crystal.", "In its magnetic order, a distortion strains the crystal by up to 1.1% and shifts atoms by up to 0.08 Å, which is averaged out in the structure that is given."]}, "run_times": {"this_calculation": ["r²SCAN single point with independent-particle optics, unfinished (18 atoms, 480 k-points, 123 empty bands, spin-polarised): 5.0 h on 16 vCPUs (Intel Xeon)."]}}